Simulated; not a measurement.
{"formula": "VZn13", "space_group": "C2/m", "property": "Bader charges", "method": {"name": "r²SCAN, with Bader's analysis of the density", "program": "our DFT code", "known_error": "In our tests on over 100 crystals, our DFT code's and VASP's mean charges of an element differed by 0.01 e in the median, and by about 0.3 e at most, in perchlorates, where our DFT code's match a calculation with all the electrons."}, "notes": ["Sites are numbered by element in the order of the structure's list, and are given only where an element's atoms differ by 0.05 e or more.", "A Bader charge is not an oxidation state: in a salt it's usually smaller, and in an alloy it also counts how the atoms share the space.", "Our own script averages the atoms' charges, and gives any maximum of the density on a bond between two like atoms of a non-metal or metalloid to those atoms.", "Electrons between the atoms, as in an electride, count as an atom's unless the density has a maximum there."], "caution": "The crystal's structure or ground state is in some doubt; see the notes after the results.", "values": {"mean_charges_e": {"V": 0.75, "Zn": -0.06}, "charges_of_unlike_sites_e": {"Zn1": -0.18, "Zn2": -0.02, "Zn3": -0.13, "Zn4": -0.01, "Zn5": -0.06}, "mean_basin_volumes_Å3": {"V": 11.0, "Zn": 15.0}}, "structure": {"cell": {"a": 10.489, "b": 7.715, "c": 5.197, "beta": 100.79}, "sites": [["V", "2a", 0, 0, 0], ["Zn", "2c", 0, 0, 0.5], ["Zn", "4i", 0.232, 0, 0.8818], ["Zn", "4i", 0.3809, 0, 0.5417], ["Zn", "8j", 0.0754, 0.287, 0.8072], ["Zn", "8j", 0.1739, 0.1872, 0.3026]], "relaxed_in": "r²SCAN", "starting_structure": "a calculated one from the Open Quantum Materials Database"}, "ground_state": {"method": "r²SCAN", "program": "our DFT code", "energy_above_hull_meV_per_atom": 23, "magnetic_order": "antiferromagnetic"}, "notes_on_the_results": {"notes": ["The remaining notes are on the crystal's structure and ground state.", "Only some starts reach its moments, and DFT often gives such a metal moments that the real one lacks, so this one's may not be real."]}, "run_times": {"this_property": ["Our DFT code, r²SCAN single point with Bader charges (28 atoms, 240 k-points, spin-polarised): 2.5 min on 16 vCPUs (AMD EPYC)."]}}